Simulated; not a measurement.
{"material": "TiB₂ on AlN(10-10)", "family": "contacts to nitride semiconductors", "design": {"semiconductor": "AlN", "face": "(10-10)", "contact": "TiB2"}, "name": "TiB₂ on AlN(10-10)", "semiconductor": "AlN", "semiconductor_face": "(10-10)", "contact": "TiB2", "contact_structure": "AlB₂ type", "contact_space_group": "P6/mmm", "spin": "none, so any magnetic order is left out", "terminating_element": null, "segregated_element": null, "method": "Periodic cells of alternating semiconductor and contact, each with two interfaces and its own orientation of the contact, which takes the strain. The learned potential PET-MAD chose each cell's endings and arrangement. Our DFT code then relaxed all but the semiconductor's middle in r²SCAN (PAW, 480 eV). A barrier joins r²SCAN's Fermi level to the bulk's HSE06 band edges through the electrostatic potential in that middle, with spin–orbit coupling in the valence edge. It and the interface energy are means of the cell's two interfaces. The interface energy is against the bulk semiconductor and the strained contact, whose strain energy is the learned potential's, at the chemical potentials given, which are in the middle of any range that is left free, and against the pure element for any added atoms. That with no reservoir has each cell at the potentials that favour it least, of those that the two crystals allow. A relaxation has settled once its forces are under 0.12 eV/Å and the next step promises under 0.03 eV, or once they are under 0.35 eV/Å and two steps have gained under 0.03 eV.", "check_against_measurements": {"summary": "This method failed its comparison with measurements on such contacts. Against published electron barriers of 13 contacts on GaN and AlN, it was 1.16 eV off (root mean square), though studies of n-type and p-type layers differ by more than that among themselves. Within one study, the difference between two contacts was 1.00 eV off, which is worse than the 0.42 eV of predicting none. AlGaN₂, BN, most compounds and interface energies are unchecked. That comparison came before the search was made to favour stoichiometric faces, and a rerun of most of its cases was still worse than predicting none. The calculated gaps of GaN and AlN are 3.15 and 5.61 eV, against a measured 3.43 (Liu et al., MRS Proceedings) and 6.02 (Physical Review B 82, 075208, 2010). So these values are this method's, and aren't known to be a real contact's.", "properties": {}}, "notes": ["every interface is clean and at 0 K; the search lets the outer 3 to 4 Å of each crystal mix, which for a reactive metal can take up most or all of the contact, as that may be only 11 Å thick", "the search is short and can miss the lowest arrangement, and the barriers have no image lowering or band bending", "the k-mesh is shifted to leave out the zone's centre, so states at a band's very edge aren't sampled; a negative barrier means that the Fermi level lies in the band, and its size is rough", "VASP supplied the band edges' small steps from the k-mesh to the true extrema, and the spin–orbit shift", "in choosing the cells, any more or less N than a stoichiometric face has was priced at whichever end of the semiconductor's range of chemical potentials favours it least"], "electron_barrier_eV": 2.53, "hole_barrier_eV": 3.08, "hse06_band_gap_eV": 5.61, "interface_energy_J_per_m2": 3.52, "interface_energy_with_no_reservoir_J_per_m2": 4.45, "values_are": "means over the cells", "cells_without_a_result": 0, "barrier_standard_error_eV": 0.19, "barrier_standard_error_is": "from the 0.27 eV by which such a contact's cells usually scatter", "chemical_potentials_against_the_elements_eV": {"Al": -1.63, "N": -1.63, "Ti": -1.68, "B": -0.84}, "cells": [{"contact_face": "(10-10)", "contact_strains_percent": [2.9, 2.7], "area_angstrom2": 61.8, "formula": "Al76B61N76Ti30", "electron_barrier_eV": 2.68, "hole_barrier_eV": 2.92, "interface_energy_J_per_m2": 3.68, "rough_electron_barriers_at_the_semiconductors_upper_and_lower_faces_from_the_field_in_its_middle_eV": [2.4, 2.97], "k_mesh": [4, 4, 1], "largest_force_eV_per_angstrom": 0.105, "relaxation_settled": true, "thickest_mixed_layer_angstrom": 0.0, "contact_atoms": 91, "contact_atoms_over_3.6_angstrom_from_the_semiconductors": 60, "structure_from_the_learned_potential": {"lattice_angstrom": [[6.212, 0.0, 0.0], [0.0, 9.947, 0.0], [3.113, -4.964, 39.421]], "species": ["B", "B", "B", "B", "B", "B", "Ti", "Ti", "Ti", "Ti", "Ti", "Ti", "B", "B", "B", "B", "B", "B", "B", "B", "B", "Al", "Al", "N", "N", "Al", "Al", "N", "N", "N", "N", "Al", "Al", "Al", "Al", "N", "N", "Al", "Al", "N", "N", "N", "Al", "Al", "N", "N", "N", "N", "N", "Al", "Al", "Al", "Al", "Al", "N", "Al", "N", "Al", "N", "Al", "N", "Al", "N", "Al", "N", "Al", "N", "Al", "N", "Al", "N", "Al", "N", "Al", "N", "Al", "N", "Al", "N", "Al", "N", "Al", "N", "Al", "N", "Al", "N", "Al", "N", "Al", "N", "Al", "N", "Al", "N", "Al", "N", "Al", "N", "Al", "N", "Al", "N", "Al", "N", "Al", "N", "Al", "N", "Al", "N", "Al", "N", "Al", "N", "Al", "N", "Al", "N", "Al", "N", "Al", "N", "Al", "N", "Al", "N", "Al", "N", "Al", "N", "Al", "N", "Al", "Al", "Al", "Al", "N", "N", "N", "N", "N", "N", "Al", "Al", "N", "N", "Al", "Al", "Al", "Al", "Al", "Al", "N", "N", "N", "N", "N", "N", "N", "N", "Al", "Al", "Al", "Al", "Al", "Al", "Al", "N", "Al", "N", "N", "N", "B", "B", "B", "B", "Ti", "Ti", "Ti", "Ti", "Ti", "Ti", "B", "B", "B", "B", "B", "B", "B", "B", "B", "B", "B", "B", "Ti", "Ti", "Ti", "Ti", "Ti", "Ti", "B", "B", "B", "B", "B", "B", "B", "B", "B", "B", "B", "B", "Ti", "Ti", "Ti", "Ti", "Ti", "Ti", "B", "B", "B", "B", "B", "B", "B", "B", "B", "B", "B", "B", "Ti", "Ti", "Ti", "Ti", "Ti", "Ti", "B", "B", "B", "B", "B", "B"], "cartesian_positions_angstrom": [[1.551, 1.919, -15.074], [1.551, 8.571, -15.074], [4.657, 1.914, -15.072], [4.659, 5.242, -15.06], [4.656, 8.572, -15.068], [1.552, 5.239, -15.053], [3.069, 6.884, -14.26], [0.037, 6.884, -14.259], [0.036, 3.598, -14.244], [3.071, 3.598, -14.243], [-0.002, 0.3, -14.106], [3.108, 0.3, -14.105], [1.552, 1.964, -13.362], [1.551, 8.51, -13.363], [4.658, 1.996, -13.36], [4.657, 8.461, -13.355], [1.549, 5.224, -13.331], [0.0, 8.393, -12.527], [3.103, 8.392, -12.526], [0.0, 2.1, -12.512], [3.103, 2.1, -12.511], [0.103, 4.964, -11.435], [2.998, 4.964, -11.433], [0.005, 3.007, -11.26], [3.099, 3.008, -11.26], [3.102, 0.13, -11.105], [6.21, 0.13, -11.105], [0.006, 8.167, -11.054], [3.097, 8.167, -11.053], [4.657, 5.545, -10.552], [1.551, 5.562, -10.351], [4.658, 7.451, -10.317], [4.658, 2.519, -10.304], [1.552, 2.504, -10.285], [1.552, 7.467, -10.269], [4.657, 0.642, -10.242], [1.551, 0.636, -10.236], [4.658, 5.0, -8.598], [1.552, 4.99, -8.532], [4.658, 3.114, -8.544], [1.552, 3.1, -8.523], [4.658, 8.024, -8.518], [4.658, 9.934, -8.474], [1.552, 9.944, -8.462], [1.552, 8.045, -8.489], [3.116, 5.568, -7.661], [6.199, 5.568, -7.661], [6.206, 0.602, -7.603], [3.11, 0.602, -7.603], [6.206, 2.505, -7.62], [3.11, 2.505, -7.62], [3.108, 7.46, -7.606], [6.208, 7.46, -7.606], [3.107, 0.013, -5.811], [3.107, 8.059, -5.828], [3.111, 4.988, -5.836], [3.107, 3.091, -5.837], [6.211, 0.013, -5.811], [6.21, 8.059, -5.828], [6.208, 4.988, -5.836], [6.21, 3.091, -5.837], [1.553, 7.475, -4.931], [1.553, 5.576, -4.931], [1.553, 2.501, -4.931], [1.553, 0.602, -4.931], [4.659, 7.475, -4.931], [4.659, 5.576, -4.931], [4.659, 2.501, -4.931], [4.659, 0.602, -4.931], [4.659, 0.014, -3.138], [4.659, 8.062, -3.138], [4.659, 4.988, -3.138], [4.659, 3.089, -3.138], [1.553, 0.014, -3.138], [1.553, 8.062, -3.138], [1.553, 4.988, -3.138], [1.553, 3.089, -3.138], [3.106, 7.475, -2.242], [3.106, 5.576, -2.242], [3.106, 2.501, -2.242], [3.106, 0.602, -2.242], [6.212, 7.475, -2.242], [6.212, 5.576, -2.242], [6.212, 2.501, -2.242], [6.212, 0.602, -2.242], [6.212, 0.014, -0.448], [6.212, 8.062, -0.448], [6.212, 4.988, -0.448], [6.212, 3.089, -0.448], [3.106, 0.014, -0.448], [3.106, 8.062, -0.448], [3.106, 4.988, -0.448], [3.106, 3.089, -0.448], [4.659, 7.475, 0.448], [4.659, 5.576, 0.448], [4.659, 2.501, 0.448], [4.659, 0.602, 0.448], [1.553, 7.475, 0.448], [1.553, 5.576, 0.448], [1.553, 2.501, 0.448], [1.553, 0.602, 0.448], [1.553, 0.014, 2.242], [1.553, 8.062, 2.242], [1.553, 4.988, 2.242], [1.553, 3.089, 2.242], [4.659, 0.014, 2.242], [4.659, 8.062, 2.242], [4.659, 4.988, 2.242], [4.659, 3.089, 2.242], [6.212, 7.475, 3.138], [6.212, 5.576, 3.138], [6.212, 2.501, 3.138], [6.212, 0.602, 3.138], [3.106, 7.475, 3.138], [3.106, 5.576, 3.138], [3.106, 2.501, 3.138], [3.106, 0.602, 3.138], [3.106, 0.014, 4.931], [3.106, 8.062, 4.931], [3.106, 4.988, 4.931], [3.106, 3.089, 4.931], [6.212, 0.014, 4.931], [6.212, 8.062, 4.931], [6.212, 4.988, 4.931], [6.212, 3.089, 4.931], [1.553, 7.477, 5.82], [1.553, 5.577, 5.821], [1.553, 2.5, 5.83], [1.553, 0.604, 5.838], [4.659, 7.477, 5.82], [4.659, 5.577, 5.821], [4.659, 2.5, 5.83], [4.658, 0.604, 5.838], [1.554, 4.98, 7.589], [4.66, 4.98, 7.589], [4.66, 9.964, 7.618], [1.554, 9.964, 7.618], [1.554, 8.063, 7.628], [4.66, 8.063, 7.628], [1.554, 3.084, 7.657], [4.66, 3.084, 7.657], [3.106, 5.562, 8.477], [6.212, 5.562, 8.477], [3.107, 7.464, 8.502], [6.213, 7.463, 8.502], [3.106, 0.608, 8.533], [6.212, 0.608, 8.533], [0.002, 2.497, 8.545], [3.108, 2.496, 8.545], [3.108, 4.99, 10.236], [0.002, 4.99, 10.238], [3.107, 9.928, 10.296], [6.213, 9.928, 10.296], [0.002, 8.065, 10.312], [3.108, 8.065, 10.312], [0.002, 3.079, 10.428], [3.108, 3.079, 10.428], [4.66, 5.672, 11.042], [1.554, 5.672, 11.042], [4.659, 0.501, 11.209], [1.554, 0.501, 11.209], [4.662, 7.591, 11.21], [1.555, 7.591, 11.21], [4.662, 2.374, 11.267], [1.556, 2.374, 11.267], [4.654, 5.242, 12.774], [1.562, 5.242, 12.774], [4.664, 0.246, 13.096], [4.664, 8.164, 13.094], [1.558, 0.246, 13.096], [1.558, 8.164, 13.094], [1.556, 2.301, 13.178], [4.662, 2.301, 13.178], [1.557, 6.976, 13.963], [4.666, 6.976, 13.963], [4.665, 3.536, 13.965], [1.555, 3.536, 13.965], [3.109, 8.534, 14.706], [0.003, 8.534, 14.706], [3.108, 1.953, 14.715], [0.002, 1.952, 14.715], [0.003, 5.256, 14.86], [3.109, 5.256, 14.863], [4.662, 0.261, 15.555], [1.556, 0.261, 15.555], [1.556, 6.953, 15.668], [4.662, 6.953, 15.668], [4.663, 3.566, 15.668], [1.557, 3.566, 15.668], [3.109, 0.27, 16.437], [0.003, 0.27, 16.437], [0.003, 6.937, 16.54], [3.109, 6.938, 16.54], [3.109, 3.568, 16.539], [0.003, 3.569, 16.54], [4.663, 1.908, 17.352], [4.663, 8.592, 17.36], [4.664, 5.253, 17.374], [1.557, 1.908, 17.352], [1.558, 8.592, 17.36], [1.558, 5.253, 17.374], [0.004, 3.58, 18.266], [0.004, 0.276, 18.231], [0.004, 6.922, 18.266], [3.11, 3.58, 18.266], [3.11, 0.276, 18.231], [3.11, 6.922, 18.266], [4.663, 3.585, 19.124], [4.663, 0.277, 19.101], [4.663, 6.916, 19.125], [1.557, 3.584, 19.124], [1.557, 0.277, 19.102], [1.557, 6.917, 19.126], [3.112, 1.93, 19.988], [3.112, 8.572, 19.988], [3.111, 5.252, 19.985], [0.004, 1.93, 19.988], [0.004, 8.572, 19.988], [0.006, 5.252, 19.985], [4.663, 3.595, 20.864], [4.664, 0.276, 20.856], [4.663, 6.906, 20.866], [1.558, 3.594, 20.865], [1.558, 0.276, 20.854], [1.558, 6.907, 20.866], [3.111, 3.601, 21.734], [3.111, 0.275, 21.723], [3.111, 6.901, 21.734], [0.004, 3.601, 21.734], [0.005, 0.275, 21.723], [0.005, 6.901, 21.734], [1.559, 1.931, 22.595], [1.559, 8.57, 22.596], [1.559, 5.252, 22.598], [4.665, 1.934, 22.6], [4.665, 8.567, 22.598], [4.665, 5.253, 22.595], [3.11, 3.605, 23.48], [3.094, 0.27, 23.482], [3.111, 6.899, 23.483], [0.006, 3.605, 23.48], [0.023, 0.27, 23.482], [0.006, 6.9, 23.483]]}, "structure_relaxed_in_r2scan": {"lattice_angstrom": [[6.212, 0.0, 0.0], [0.0, 9.947, 0.0], [3.108, -4.967, 39.417]], "species": ["B", "B", "B", "B", "B", "B", "Ti", "Ti", "Ti", "Ti", "Ti", "Ti", "B", "B", "B", "B", "B", "B", "B", "B", "B", "Al", "Al", "N", "N", "Al", "Al", "N", "N", "N", "N", "Al", "Al", "Al", "Al", "N", "N", "Al", "Al", "N", "N", "N", "Al", "Al", "N", "N", "N", "N", "N", "Al", "Al", "Al", "Al", "Al", "N", "Al", "N", "Al", "N", "Al", "N", "Al", "N", "Al", "N", "Al", "N", "Al", "N", "Al", "N", "Al", "N", "Al", "N", "Al", "N", "Al", "N", "Al", "N", "Al", "N", "Al", "N", "Al", "N", "Al", "N", "Al", "N", "Al", "N", "Al", "N", "Al", "N", "Al", "N", "Al", "N", "Al", "N", "Al", "N", "Al", "N", "Al", "N", "Al", "N", "Al", "N", "Al", "N", "Al", "N", "Al", "N", "Al", "N", "Al", "N", "Al", "N", "Al", "N", "Al", "N", "Al", "N", "Al", "N", "Al", "Al", "Al", "Al", "N", "N", "N", "N", "N", "N", "Al", "Al", "N", "N", "Al", "Al", "Al", "Al", "Al", "Al", "N", "N", "N", "N", "N", "N", "N", "N", "Al", "Al", "Al", "Al", "Al", "Al", "Al", "N", "Al", "N", "N", "N", "B", "B", "B", "B", "Ti", "Ti", "Ti", "Ti", "Ti", "Ti", "B", "B", "B", "B", "B", "B", "B", "B", "B", "B", "B", "B", "Ti", "Ti", "Ti", "Ti", "Ti", "Ti", "B", "B", "B", "B", "B", "B", "B", "B", "B", "B", "B", "B", "Ti", "Ti", "Ti", "Ti", "Ti", "Ti", "B", "B", "B", "B", "B", "B", "B", "B", "B", "B", "B", "B", "Ti", "Ti", "Ti", "Ti", "Ti", "Ti", "B", "B", "B", "B", "B", "B"], "cartesian_positions_angstrom": [[1.553, 1.934, -15.069], [1.553, 8.572, -15.078], [4.658, 1.931, -15.066], [4.658, 5.254, -15.098], [4.658, 8.574, -15.076], [1.553, 5.254, -15.067], [3.072, 6.884, -14.286], [0.033, 6.884, -14.286], [0.038, 3.614, -14.301], [3.067, 3.614, -14.301], [-0.0, 0.302, -14.116], [3.106, 0.302, -14.116], [1.553, 2.044, -13.339], [1.553, 8.484, -13.366], [4.658, 2.076, -13.344], [4.659, 8.444, -13.366], [1.553, 5.228, -13.337], [-0.001, 8.358, -12.543], [3.106, 8.358, -12.543], [-0.003, 2.212, -12.507], [3.108, 2.212, -12.507], [0.103, 4.956, -11.402], [3.002, 4.956, -11.402], [0.008, 3.031, -11.185], [3.097, 3.031, -11.185], [3.106, 0.142, -11.175], [6.211, 0.142, -11.175], [0.006, 8.164, -11.055], [3.099, 8.163, -11.055], [4.659, 5.55, -10.518], [1.553, 5.577, -10.325], [4.659, 7.46, -10.333], [4.658, 2.52, -10.292], [1.553, 2.502, -10.271], [1.553, 7.478, -10.283], [4.658, 0.645, -10.261], [1.552, 0.637, -10.256], [4.659, 5.005, -8.611], [1.553, 4.994, -8.536], [4.659, 3.116, -8.518], [1.553, 3.103, -8.498], [4.659, 8.033, -8.514], [4.659, 9.94, -8.51], [1.553, 9.949, -8.496], [1.553, 8.054, -8.485], [3.118, 5.573, -7.651], [6.2, 5.573, -7.651], [6.207, 0.603, -7.61], [3.111, 0.603, -7.61], [6.206, 2.507, -7.62], [3.111, 2.507, -7.62], [3.108, 7.467, -7.616], [6.209, 7.467, -7.616], [3.107, 0.013, -5.827], [3.107, 8.06, -5.821], [3.111, 4.989, -5.846], [3.107, 3.091, -5.824], [6.211, 0.013, -5.827], [6.21, 8.06, -5.821], [6.207, 4.989, -5.846], [6.211, 3.091, -5.824], [1.553, 7.475, -4.931], [1.553, 5.576, -4.931], [1.553, 2.501, -4.931], [1.553, 0.602, -4.931], [4.659, 7.475, -4.931], [4.659, 5.576, -4.931], [4.659, 2.501, -4.931], [4.659, 0.602, -4.931], [4.659, 0.014, -3.138], [4.659, 8.062, -3.138], [4.659, 4.988, -3.138], [4.659, 3.089, -3.138], [1.553, 0.014, -3.138], [1.553, 8.062, -3.138], [1.553, 4.988, -3.138], [1.553, 3.089, -3.138], [3.106, 7.475, -2.242], [3.106, 5.576, -2.242], [3.106, 2.501, -2.242], [3.106, 0.602, -2.242], [6.212, 7.475, -2.242], [6.212, 5.576, -2.242], [6.212, 2.501, -2.242], [6.212, 0.602, -2.242], [6.212, 0.014, -0.448], [6.212, 8.062, -0.448], [6.212, 4.988, -0.448], [6.212, 3.089, -0.448], [3.106, 0.014, -0.448], [3.106, 8.062, -0.448], [3.106, 4.988, -0.448], [3.106, 3.089, -0.448], [4.659, 7.475, 0.448], [4.659, 5.576, 0.448], [4.659, 2.501, 0.448], [4.659, 0.602, 0.448], [1.553, 7.475, 0.448], [1.553, 5.576, 0.448], [1.553, 2.501, 0.448], [1.553, 0.602, 0.448], [1.553, 0.014, 2.242], [1.553, 8.062, 2.242], [1.553, 4.988, 2.242], [1.553, 3.089, 2.242], [4.659, 0.014, 2.242], [4.659, 8.062, 2.242], [4.659, 4.988, 2.242], [4.659, 3.089, 2.242], [6.212, 7.475, 3.138], [6.212, 5.576, 3.138], [6.212, 2.501, 3.138], [6.212, 0.602, 3.138], [3.106, 7.475, 3.138], [3.106, 5.576, 3.138], [3.106, 2.501, 3.138], [3.106, 0.602, 3.138], [3.106, 0.014, 4.931], [3.106, 8.062, 4.931], [3.106, 4.988, 4.931], [3.106, 3.089, 4.931], [6.212, 0.014, 4.931], [6.212, 8.062, 4.931], [6.212, 4.988, 4.931], [6.212, 3.089, 4.931], [1.553, 7.476, 5.83], [1.553, 5.576, 5.817], [1.553, 2.499, 5.839], [1.553, 0.602, 5.832], [4.659, 7.476, 5.83], [4.659, 5.576, 5.817], [4.659, 2.499, 5.839], [4.659, 0.602, 5.832], [1.553, 4.982, 7.598], [4.659, 4.982, 7.598], [4.659, 9.964, 7.626], [1.553, 9.964, 7.626], [1.553, 8.062, 7.626], [4.659, 8.062, 7.626], [1.553, 3.084, 7.65], [4.659, 3.084, 7.65], [3.106, 5.564, 8.473], [6.212, 5.564, 8.473], [3.106, 7.464, 8.522], [6.212, 7.464, 8.522], [3.106, 0.609, 8.521], [6.212, 0.609, 8.521], [0.0, 2.499, 8.559], [3.106, 2.499, 8.559], [3.106, 4.998, 10.256], [0.0, 4.998, 10.256], [3.106, 9.938, 10.304], [6.212, 9.938, 10.304], [0.0, 8.072, 10.308], [3.106, 8.072, 10.308], [0.001, 3.086, 10.407], [3.106, 3.086, 10.407], [4.659, 5.68, 11.036], [1.553, 5.681, 11.034], [4.659, 0.515, 11.179], [1.553, 0.515, 11.179], [4.659, 7.602, 11.232], [1.553, 7.602, 11.233], [4.659, 2.382, 11.276], [1.553, 2.382, 11.277], [4.659, 5.249, 12.784], [1.554, 5.249, 12.782], [4.66, 0.26, 13.096], [4.66, 8.187, 13.09], [1.554, 0.259, 13.097], [1.554, 8.189, 13.091], [1.554, 2.304, 13.176], [4.66, 2.307, 13.174], [1.554, 7.007, 13.965], [4.66, 7.008, 13.966], [4.66, 3.513, 13.98], [1.554, 3.515, 13.978], [3.107, 8.564, 14.717], [0.001, 8.564, 14.717], [3.107, 1.943, 14.74], [0.001, 1.942, 14.74], [0.002, 5.258, 14.861], [3.106, 5.258, 14.862], [4.66, 0.27, 15.592], [1.554, 0.27, 15.594], [1.554, 6.957, 15.665], [4.66, 6.958, 15.665], [4.66, 3.572, 15.677], [1.554, 3.574, 15.676], [3.108, 0.276, 16.461], [0.0, 0.276, 16.461], [0.001, 6.931, 16.535], [3.107, 6.931, 16.535], [3.107, 3.593, 16.542], [0.001, 3.593, 16.542], [4.66, 1.918, 17.364], [4.66, 8.594, 17.366], [4.66, 5.26, 17.376], [1.554, 1.918, 17.36], [1.554, 8.593, 17.365], [1.554, 5.26, 17.383], [0.001, 3.596, 18.264], [0.0, 0.281, 18.229], [0.001, 6.921, 18.262], [3.108, 3.596, 18.264], [3.108, 0.281, 18.229], [3.107, 6.921, 18.262], [4.66, 3.591, 19.125], [4.66, 0.284, 19.099], [4.66, 6.925, 19.125], [1.554, 3.591, 19.125], [1.554, 0.284, 19.099], [1.554, 6.926, 19.124], [3.107, 1.943, 19.984], [3.107, 8.572, 19.988], [3.108, 5.257, 19.986], [0.002, 1.944, 19.984], [0.001, 8.572, 19.988], [0.001, 5.257, 19.986], [4.66, 3.603, 20.858], [4.66, 0.285, 20.838], [4.66, 6.912, 20.859], [1.554, 3.601, 20.858], [1.554, 0.285, 20.842], [1.554, 6.914, 20.86], [3.108, 3.609, 21.727], [3.11, 0.286, 21.706], [3.108, 6.906, 21.729], [0.001, 3.609, 21.727], [-0.001, 0.286, 21.706], [0.001, 6.906, 21.729], [1.554, 1.942, 22.573], [1.554, 8.577, 22.574], [1.554, 5.258, 22.602], [4.66, 1.938, 22.585], [4.66, 8.58, 22.58], [4.66, 5.258, 22.587], [3.106, 3.608, 23.474], [3.098, 0.285, 23.461], [3.106, 6.903, 23.476], [0.003, 3.608, 23.474], [0.011, 0.285, 23.461], [0.003, 6.903, 23.476]]}}, {"contact_face": "(0001)", "contact_strains_percent": [2.7, -5.1], "area_angstrom2": 30.9, "formula": "Al36B32N36Ti20", "electron_barrier_eV": 2.37, "hole_barrier_eV": 3.24, "interface_energy_J_per_m2": 3.37, "k_mesh": [6, 6, 1], "largest_force_eV_per_angstrom": 0.071, "relaxation_settled": true, "thickest_mixed_layer_angstrom": 0.0, "contact_atoms": 52, "contact_atoms_over_3.6_angstrom_from_the_semiconductors": 44, "structure_from_the_learned_potential": {"lattice_angstrom": [[3.106, 4.974, 0.0], [-3.106, 4.974, 0.0], [1.557, 2.489, 39.595]], "species": ["Ti", "Ti", "Ti", "Ti", "B", "B", "B", "B", "B", "B", "B", "B", "Ti", "Ti", "Ti", "Ti", "N", "N", "Al", "Al", "N", "N", "Al", "Al", "N", "N", "Al", "Al", "N", "N", "Al", "Al", "Al", "N", "Al", "N", "Al", "N", "Al", "N", "Al", "N", "Al", "N", "Al", "N", "Al", "N", "Al", "N", "Al", "N", "Al", "N", "Al", "N", "Al", "N", "Al", "N", "Al", "N", "Al", "N", "Al", "N", "Al", "N", "Al", "N", "Al", "N", "Al", "Al", "N", "N", "Al", "Al", "N", "N", "Al", "Al", "N", "N", "Al", "Al", "N", "N", "Ti", "Ti", "Ti", "Ti", "B", "B", "B", "B", "B", "B", "B", "B", "Ti", "Ti", "Ti", "Ti", "B", "B", "B", "B", "B", "B", "B", "B", "Ti", "Ti", "Ti", "Ti", "B", "B", "B", "B", "B", "B", "B", "B"], "cartesian_positions_angstrom": [[-0.004, 3.119, -16.56], [-0.004, 8.092, -16.56], [1.549, 5.607, -16.55], [-1.557, 5.607, -16.55], [-0.004, 4.762, -14.95], [-0.004, 9.736, -14.95], [-0.004, 6.449, -14.932], [-0.004, 1.475, -14.932], [-1.556, 3.951, -14.921], [1.549, 3.951, -14.921], [-1.557, 7.259, -14.915], [1.549, 7.259, -14.915], [-1.556, 5.596, -13.427], [1.549, 5.596, -13.427], [-0.001, 8.095, -13.179], [-0.001, 3.121, -13.179], [-0.001, 3.089, -11.178], [-0.001, 8.062, -11.178], [-0.0, 9.942, -11.15], [-0.0, 4.968, -11.15], [-1.554, 5.584, -10.318], [1.552, 5.584, -10.318], [1.552, 7.466, -10.317], [-1.554, 7.466, -10.317], [-1.554, 3.081, -8.533], [1.552, 3.081, -8.533], [-1.554, 4.973, -8.489], [1.552, 4.973, -8.49], [-0.001, 0.598, -7.627], [-0.001, 5.571, -7.627], [-0.001, 2.496, -7.619], [-0.001, 7.47, -7.619], [0.0, 4.986, -5.814], [-0.0, 3.088, -5.839], [0.0, 0.012, -5.814], [-0.0, 8.062, -5.839], [-1.553, 2.501, -4.931], [1.553, 5.576, -4.931], [1.553, 2.501, -4.931], [-1.553, 5.576, -4.931], [1.553, 4.988, -3.138], [1.553, 3.089, -3.138], [-1.553, 4.988, -3.138], [-1.553, 3.089, -3.138], [0.0, 2.501, -2.242], [0.0, 0.602, -2.242], [0.0, 7.475, -2.242], [0.0, 5.576, -2.242], [0.0, 0.014, -0.448], [0.0, 8.062, -0.448], [0.0, 4.988, -0.448], [0.0, 3.089, -0.448], [1.553, 2.501, 0.448], [-1.553, 5.576, 0.448], [-1.553, 2.501, 0.448], [1.553, 5.576, 0.448], [-1.553, 4.988, 2.242], [-1.553, 3.089, 2.242], [1.553, 4.988, 2.242], [1.553, 3.089, 2.242], [0.0, 7.475, 3.138], [0.0, 5.576, 3.138], [0.0, 2.501, 3.138], [0.0, 0.602, 3.138], [0.0, 4.988, 4.931], [0.0, 3.089, 4.931], [0.0, 0.014, 4.931], [0.0, 8.062, 4.931], [-1.553, 2.499, 5.814], [1.553, 5.575, 5.839], [1.553, 2.499, 5.814], [-1.553, 5.575, 5.839], [-1.552, 4.984, 7.619], [1.554, 4.984, 7.619], [-1.552, 3.085, 7.626], [1.554, 3.085, 7.626], [0.001, 7.462, 8.489], [0.001, 2.488, 8.489], [0.0, 0.596, 8.534], [0.0, 5.569, 8.534], [0.002, 9.954, 10.316], [0.002, 4.98, 10.316], [0.002, 8.072, 10.318], [0.002, 3.098, 10.318], [-1.551, 7.458, 11.149], [1.555, 7.458, 11.149], [-1.552, 5.578, 11.178], [1.554, 5.578, 11.178], [-1.553, 5.609, 13.177], [1.553, 5.609, 13.177], [-0.002, 8.082, 13.429], [-0.002, 3.109, 13.429], [-0.001, 4.773, 14.914], [-0.001, 9.746, 14.914], [-0.001, 6.438, 14.92], [-0.001, 1.464, 14.92], [-1.554, 3.962, 14.932], [1.552, 3.962, 14.932], [-1.555, 7.249, 14.95], [1.551, 7.249, 14.95], [-0.001, 8.095, 16.552], [-0.001, 3.121, 16.552], [-1.554, 5.606, 16.561], [1.552, 5.606, 16.561], [1.552, 3.958, 18.178], [-0.001, 6.445, 18.177], [-0.001, 1.471, 18.177], [-1.554, 3.958, 18.178], [-1.554, 7.256, 18.18], [-0.001, 4.769, 18.178], [-0.001, 9.742, 18.178], [1.552, 7.256, 18.18], [-0.0, 3.121, 19.798], [-1.553, 5.608, 19.798], [1.553, 5.608, 19.798], [-0.0, 8.095, 19.798], [1.553, 3.958, 21.415], [-0.0, 6.445, 21.416], [-0.0, 1.472, 21.416], [-1.553, 3.958, 21.415], [-1.553, 7.256, 21.415], [-0.0, 4.769, 21.417], [-0.0, 9.743, 21.417], [1.553, 7.256, 21.415]]}, "structure_relaxed_in_r2scan": {"lattice_angstrom": [[3.106, 4.974, 0.0], [-3.106, 4.974, 0.0], [1.554, 2.467, 39.688]], "species": ["Ti", "Ti", "Ti", "Ti", "B", "B", "B", "B", "B", "B", "B", "B", "Ti", "Ti", "Ti", "Ti", "N", "N", "Al", "Al", "N", "N", "Al", "Al", "N", "N", "Al", "Al", "N", "N", "Al", "Al", "Al", "N", "Al", "N", "Al", "N", "Al", "N", "Al", "N", "Al", "N", "Al", "N", "Al", "N", "Al", "N", "Al", "N", "Al", "N", "Al", "N", "Al", "N", "Al", "N", "Al", "N", "Al", "N", "Al", "N", "Al", "N", "Al", "N", "Al", "N", "Al", "Al", "N", "N", "Al", "Al", "N", "N", "Al", "Al", "N", "N", "Al", "Al", "N", "N", "Ti", "Ti", "Ti", "Ti", "B", "B", "B", "B", "B", "B", "B", "B", "Ti", "Ti", "Ti", "Ti", "B", "B", "B", "B", "B", "B", "B", "B", "Ti", "Ti", "Ti", "Ti", "B", "B", "B", "B", "B", "B", "B", "B"], "cartesian_positions_angstrom": [[-0.001, 3.169, -16.6], [-0.001, 8.142, -16.6], [1.552, 5.658, -16.6], [-1.554, 5.658, -16.6], [-0.001, 4.813, -14.973], [-0.001, 9.786, -14.973], [-0.001, 6.504, -14.96], [-0.001, 1.53, -14.96], [-1.554, 4.001, -14.959], [1.552, 4.001, -14.959], [-1.554, 7.309, -14.947], [1.552, 7.309, -14.947], [-1.554, 5.643, -13.483], [1.552, 5.643, -13.483], [-0.0, 8.142, -13.231], [-0.001, 3.168, -13.231], [-0.0, 3.08, -11.211], [-0.0, 8.054, -11.211], [-0.0, 9.958, -11.179], [-0.0, 4.984, -11.179], [-1.553, 5.587, -10.292], [1.553, 5.587, -10.292], [1.553, 7.47, -10.339], [-1.553, 7.47, -10.339], [-1.553, 3.085, -8.53], [1.553, 3.085, -8.53], [-1.553, 4.978, -8.503], [1.553, 4.978, -8.503], [-0.0, 0.599, -7.618], [-0.0, 5.572, -7.618], [-0.0, 2.498, -7.63], [-0.0, 7.472, -7.63], [-0.0, 4.986, -5.824], [-0.0, 3.087, -5.832], [-0.0, 0.012, -5.824], [-0.0, 8.061, -5.833], [-1.553, 2.501, -4.931], [1.553, 5.576, -4.931], [1.553, 2.501, -4.931], [-1.553, 5.576, -4.931], [1.553, 4.988, -3.138], [1.553, 3.089, -3.138], [-1.553, 4.988, -3.138], [-1.553, 3.089, -3.138], [0.0, 2.501, -2.242], [0.0, 0.602, -2.242], [0.0, 7.475, -2.242], [0.0, 5.576, -2.242], [0.0, 0.014, -0.448], [0.0, 8.062, -0.448], [0.0, 4.988, -0.448], [0.0, 3.089, -0.448], [1.553, 2.501, 0.448], [-1.553, 5.576, 0.448], [-1.553, 2.501, 0.448], [1.553, 5.576, 0.448], [-1.553, 4.988, 2.242], [-1.553, 3.089, 2.242], [1.553, 4.988, 2.242], [1.553, 3.089, 2.242], [0.0, 7.475, 3.138], [0.0, 5.576, 3.138], [0.0, 2.501, 3.138], [0.0, 0.602, 3.138], [0.0, 4.988, 4.931], [0.0, 3.089, 4.931], [0.0, 0.014, 4.931], [0.0, 8.062, 4.931], [-1.553, 2.498, 5.823], [1.553, 5.573, 5.832], [1.553, 2.498, 5.823], [-1.553, 5.573, 5.832], [-1.553, 4.981, 7.628], [1.553, 4.981, 7.628], [-1.553, 3.082, 7.617], [1.553, 3.082, 7.617], [-0.0, 7.46, 8.501], [-0.0, 2.486, 8.501], [-0.0, 0.593, 8.528], [-0.0, 5.566, 8.528], [-0.0, 9.949, 10.336], [-0.0, 4.976, 10.336], [-0.0, 8.066, 10.29], [-0.0, 3.093, 10.29], [-1.553, 7.463, 11.176], [1.553, 7.463, 11.176], [-1.553, 5.559, 11.207], [1.553, 5.559, 11.207], [-1.553, 5.64, 13.225], [1.553, 5.64, 13.225], [-0.0, 8.114, 13.479], [-0.0, 3.141, 13.479], [-0.0, 4.806, 14.942], [-0.0, 9.78, 14.942], [-0.0, 6.472, 14.954], [-0.0, 1.498, 14.954], [-1.553, 4.0, 14.955], [1.553, 4.0, 14.955], [-1.553, 7.283, 14.968], [1.553, 7.283, 14.968], [-0.0, 8.127, 16.595], [-0.0, 3.154, 16.595], [-1.553, 5.638, 16.595], [1.553, 5.638, 16.595], [1.553, 3.99, 18.219], [-0.0, 6.476, 18.215], [-0.0, 1.503, 18.215], [-1.553, 3.99, 18.219], [-1.553, 7.286, 18.22], [-0.0, 4.801, 18.214], [-0.0, 9.774, 18.214], [1.553, 7.286, 18.22], [-0.0, 3.151, 19.841], [-1.553, 5.638, 19.841], [1.553, 5.638, 19.841], [-0.0, 8.125, 19.841], [1.553, 3.989, 21.463], [-0.0, 6.475, 21.467], [-0.0, 1.502, 21.467], [-1.553, 3.989, 21.463], [-1.553, 7.285, 21.462], [-0.0, 4.8, 21.469], [-0.0, 9.773, 21.469], [1.553, 7.285, 21.462]]}}], "notes_on_the_results": {"notes": ["the search could add or remove atoms at the chemical potentials given, as if from a reservoir, and the interface energy includes what that gained; had the two crystals been their only source, with pure elements left over, the same cells would give 4.45 J/m², or less if those elements reacted in turn"]}, "run_times": ["structure search with the learned potential PET-MAD, 3 runs (120 to 243 atoms): 505 to 1,185 s each on 16 vCPUs (AMD EPYC).", "r²SCAN relaxation in our DFT code, 2 runs (124 to 243 atoms): 225 to 263 s each on 16 vCPUs (AMD EPYC, Intel Xeon).", "r²SCAN single point in our DFT code (243 atoms): 1,152 s on 16 vCPUs (AMD EPYC).", "r²SCAN single point in our DFT code (124 atoms): 96 s on 16 vCPUs (AMD EPYC)."]}